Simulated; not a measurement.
{"formula": "C6H6OS4", "space_group": "Cc", "property": "Bader charges", "method": {"name": "r²SCAN+rVV10, with Bader's analysis of the density", "program": "our DFT code", "known_error": "In our tests on over 100 crystals, our DFT code's and VASP's mean charges of an element differed by 0.01 e in the median, and by about 0.3 e at most, in perchlorates, where our DFT code's match a calculation with all the electrons."}, "notes": ["Sites are numbered by element in the order of the structure's list, and are given only where an element's atoms differ by 0.05 e or more.", "A Bader charge is not an oxidation state: in a salt it's usually smaller, and in an alloy it also counts how the atoms share the space.", "Our own script averages the atoms' charges, and gives any maximum of the density on a bond between two like atoms of a non-metal or metalloid to those atoms.", "The remaining notes are on the crystal's structure and ground state.", "In a crystal of molecules, the gap in r²SCAN+rVV10 was typically 35 to 45% narrower than by G₀W₀ in our tests."], "structure": {"cell": {"a": 16.194, "b": 4.308, "c": 12.944, "beta": 108.88}, "sites": [["C", "4a", 0, 0.0837, 0], ["C", "4a", 0.1338, 0.2099, 0.6383], ["C", "4a", 0.1568, 0.1637, 0.5476], ["C", "4a", 0.295, 0.1943, 0.8084], ["C", "4a", 0.3366, 0.0897, 0.6368], ["C", "4a", 0.3615, 0.2351, 0.7496], ["H", "4a", 0.2779, 0.0488, 0.3126], ["H", "4a", 0.3143, 0.1494, 0.1369], ["H", "4a", 0.3212, 0.2815, 0.8919], ["H", "4a", 0.3779, 0.4804, 0.7468], ["H", "4a", 0.3919, 0.0889, 0.6061], ["H", "4a", 0.4212, 0.1187, 0.8001], ["O", "4a", 0.4308, 0.2888, 0.4557], ["S", "4a", 0.0326, 0.0634, 0.6354], ["S", "4a", 0.0827, 0.0345, 0.9396], ["S", "4a", 0.1934, 0.4122, 0.7555], ["S", "4a", 0.253, 0.2881, 0.5276]], "relaxed_in": "r²SCAN+rVV10", "starting_structure": "a measured one from the Crystallography Open Database"}, "values": {"mean_charges_e": {"C": 0.02, "H": 0.06, "O": -1.19, "S": 0.19}, "charges_of_unlike_sites_e": {"C1": 0.83, "C2": -0.29, "C3": -0.29, "C4": -0.09, "C5": -0.1, "C6": 0.04, "H1": 0.08, "H2": 0.07, "H3": 0.08, "H4": 0.02, "H5": 0.07, "H6": 0.04, "S1": 0.21, "S2": 0.25, "S3": 0.13, "S4": 0.15}, "mean_basin_volumes_Å3": {"C": 9.1, "H": 6.1, "O": 17.8, "S": 25.8}}, "ground_state": {"method": "r²SCAN+rVV10", "program": "our DFT code", "energy_above_hull_meV_per_atom": 189, "magnetic_order": "none"}, "notes_on_the_results": {"notes": ["The remaining notes are on the crystal's structure and ground state.", "Its volume ends 6% smaller than in the measured structure from which it began. The calculation leaves out thermal and zero-point expansion."]}, "run_times": {"this_property": ["Our DFT code, r²SCAN+rVV10 single point with Bader charges (34 atoms, 120 k-points): 32 s on 16 vCPUs (Intel Xeon)."]}}